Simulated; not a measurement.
{"formula": "BeVSi2O6", "space_group": "C2/c", "property": "magnetic ground state among collinear orders", "method": {"name": "r²SCAN+U (U = 1 eV on V)", "program": "dft", "known_error": "On oxides and halides with a U in our tests, it told rightly whether a magnet has a net moment or is an antiferromagnet in 158 of 184, missed measured ordered moments by 0.3 μB on average, and gave an order to 10 of 11 that really have none. Its competing phases and elements may have used any of our builds. Put on one zero, their energies agreed within 0.13 meV per atom in nine of ten, but about one magnetic run in fifty ended in another state."}, "notes": ["The moments are spins alone, and a site's is that within a sphere whose radius is about 0.4 of its atom's shortest bond.", "In our tests on oxides, the gap in r²SCAN with a U missed measured ones by 0.5 eV on average, and was about as often too wide as too narrow."], "caution": "Some of these results are doubtful; see the notes after them.", "values": {"magnetic_order": "antiferromagnetic", "kind_of_order_is_decided_in_this_method": true, "net_moment_μB_per_formula_unit": 0.0, "site_moments_μB": {"V": [2.26, -2.26]}, "list_of_orders": [{"order": "the ground state's order (spins opposed in all of the V–V pairs at 3.27 Å, all at 5.15 Å and none at 6.60 Å)", "energy_meV_per_magnetic_atom": -25}, {"order": "spins opposed in all of the V–V pairs at 3.27 Å, half at 5.15 Å and half at 6.60 Å", "energy_meV_per_magnetic_atom": -25}, {"order": "spins opposed in all of the V–V pairs at 3.27 Å, none at 5.15 Å and all at 6.60 Å", "energy_meV_per_magnetic_atom": -24}, {"order": "spins opposed in half of the V–V pairs at 3.27 Å, all at 5.15 Å and half at 6.60 Å", "energy_meV_per_magnetic_atom": -13.1}, {"order": "parallel spins", "energy_meV_per_magnetic_atom": 0}]}, "structure": {"cell": {"a": 9.446, "b": 9.209, "c": 5.209, "beta": 112.47}, "sites": [["Be", "4e", 0, 0.2013, 0.25], ["V", "4e", 0, 0.8959, 0.25], ["Si", "8f", 0.1898, 0.413, 0.6855], ["O", "8f", 0.0993, 0.2654, 0.5595], ["O", "8f", 0.1214, 0.0924, 0.1834], ["O", "8f", 0.1464, 0.4639, 0.9451]], "relaxed_in": "r²SCAN+U (U = 1 eV on V)", "starting_structure": "a calculated one from the Alexandria database"}, "ground_state": {"method": "r²SCAN+U", "program": "dft", "energy_above_hull_meV_per_atom": 40}, "notes_on_the_results": {"notes": ["By their coarse meshes of k-points, the list's energies can be several meV off.", "Spins are opposed in all of the V–V pairs at 3.23 Å. The spins form alternating (001) layers, 2.4 Å apart.", "This is the lowest state found from 11 collinear starts. The list's distances and energies, per V, are from rougher runs with fewer k-points, on the structure relaxed from parallel spins. With the two compared states relaxed and with the full k-points, this state lies 29 meV per V below parallel spins. The list leaves out further states, from −12.6 up."]}}